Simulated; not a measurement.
{"formula": "FeSiO3", "space_group": "Pbca", "property": "formation and cohesive energy", "units": {"formation energy": "eV per atom", "cohesive energy": "eV per atom"}, "notes": ["The measured volume is a single paper's, mostly at room temperature, and other papers' can differ from it by 1 or 2%.", "These energies are for 0 K, without zero-point motion, and without spin–orbit coupling unless their method names it.", "The starting structure is a measured one from the Crystallography Open Database, with 80 atoms in the primitive cell.", "The ground states with a U are in r²SCAN+U (U = 2.5 eV on Fe) and PBE+U (U = 3.5 eV on Fe).", "Each ground state has the lowest of a few collinear magnetic orders, which needn't be the real crystal's.", "A method without structure_from relaxed the crystal itself. Its time sums all of its runs on this crystal, with any search of magnetic orders. A method with structure_from starts from that ground state, whose runs its time leaves out, and so does one with relaxed_again_from, which then relaxes the crystal by its own method. Runs on elements and free atoms, which many crystals share, are mostly left out too. Machines differ, so like runs' times can differ severalfold. K-points are counted before symmetry."], "caution": "Some of these results are doubtful; see the notes after them.", "calculated": {"the local density approximation": [{"method": "LDA", "program": "our DFT code", "notes": ["The ground state's runs didn't search the filling of the open d or f shell, so a state of lower energy, perhaps with a gap, may have been missed.", "Its PAW files were made for PBE, and in tests two programs' LDA formation energies typically differed by 0.01 eV per atom, and by 0.02 in oxides."], "caution": "Some of these results are doubtful; see the notes after them.", "values": {"formation energy": -2.229}, "volume_above_measured_percent": -3.7, "magnetic_order": "antiferromagnetic, undecided", "vCPU_hours": 32, "longest_run": "Our DFT code, LDA single point (160 atoms, 60 k-points, spin-polarised): 7.8 min on 16 vCPUs (AMD EPYC)"}], "GGAs": [{"method": "BLYP", "program": "our DFT code", "values": {"formation energy": -2.121}, "volume_above_measured_percent": 15.7, "magnetic_order": "antiferromagnetic", "vCPU_hours": 23, "longest_run": "Our DFT code, BLYP relaxation (80 atoms, 40 k-points, spin-polarised, 15 steps): 4.9 min on 16 vCPUs (Intel Xeon)", "notes_on_the_results": {"notes": ["Its relaxed structure has space group Pbcm."]}}, {"method": "PBE", "program": "our DFT code", "values": {"formation energy": -2.0}, "volume_above_measured_percent": 12.1, "magnetic_order": "antiferromagnetic", "vCPU_hours": 25, "longest_run": "Our DFT code, PBE relaxation (80 atoms, 40 k-points, spin-polarised, 15 steps): 11 min on 16 vCPUs (AMD EPYC)", "notes_on_the_results": {"notes": ["Its relaxed structure has space group Pbcm."]}}, {"method": "PBEsol", "program": "our DFT code", "notes": ["The ground state's runs didn't search the filling of the open d or f shell, so a state of lower energy, perhaps with a gap, may have been missed."], "caution": "Some of these results are doubtful; see the notes after them.", "values": {"formation energy": -2.038}, "volume_above_measured_percent": 0.2, "magnetic_order": "antiferromagnetic, undecided", "vCPU_hours": 33, "longest_run": "Our DFT code, PBEsol single point with band energies (80 atoms, 120 k-points, bands at 23 k-points, spin-polarised): 8.3 min on 16 vCPUs (AMD EPYC)", "notes_on_the_results": {"notes": ["Its formation energy is from hcp Fe (space group P6_3/mmc, antiferromagnetic in PBEsol, unlike the real metal; PBEsol puts this form 37 meV per atom lower than bcc Fe), Si (space group Fd-3m) and O₂ molecules."]}}, {"method": "revPBE", "program": "our DFT code", "values": {"formation energy": -1.889}, "volume_above_measured_percent": 15.4, "magnetic_order": "antiferromagnetic", "vCPU_hours": 28, "longest_run": "Our DFT code, revPBE relaxation (80 atoms, 24 k-points, spin-polarised, 15 steps): 6.7 min on 16 vCPUs (Intel Xeon)", "notes_on_the_results": {"notes": ["Its relaxed structure has space group Ibam."]}}, {"method": "RPBE", "program": "our DFT code", "values": {"formation energy": -1.889}, "volume_above_measured_percent": 16.5, "magnetic_order": "antiferromagnetic", "vCPU_hours": 30, "longest_run": "Our DFT code, RPBE relaxation (80 atoms, 40 k-points, spin-polarised, 2 steps): 5.2 min on 16 vCPUs (Intel Xeon)", "notes_on_the_results": {"notes": ["Its relaxed structure has space group Ibam."]}}], "GGAs with dispersion forces": [{"method": "PBE+D3", "program": "our DFT code", "caution": "Some of these results are doubtful; see the notes after them.", "values": {"formation energy": -2.058}, "volume_above_measured_percent": 4.5, "magnetic_order": "antiferromagnetic", "vCPU_hours": 31, "longest_run": "Our DFT code, PBE+D3 relaxation (160 atoms, 12 k-points, spin-polarised, 10 steps): 7.7 min on 16 vCPUs (Intel Xeon)"}, {"method": "rev-vdW-DF2", "program": "VASP 6.6.1", "notes": ["The ground state's runs didn't search the filling of the open d or f shell, so a state of lower energy, perhaps with a gap, may have been missed."], "caution": "Some of these results are doubtful; see the notes after them.", "values": {"formation energy": -2.12}, "volume_above_measured_percent": 1.4, "magnetic_order": "antiferromagnetic, undecided"}, {"method": "revPBE+D3", "program": "our DFT code", "caution": "Some of these results are doubtful; see the notes after them.", "values": {"formation energy": -2.002}, "volume_above_measured_percent": 3.7, "magnetic_order": "antiferromagnetic", "vCPU_hours": 22, "longest_run": "Our DFT code, revPBE+D3 relaxation (80 atoms, 24 k-points, spin-polarised, 12 steps): 3.4 min on 16 vCPUs (Intel Xeon)"}], "meta-GGAs": [{"method": "LAK", "program": "VASP 6.6.1", "values": {"formation energy": -2.37}, "volume_above_measured_percent": 2.6, "magnetic_order": "antiferromagnetic"}, {"method": "MS2", "program": "VASP 6.6.1", "values": {"formation energy": -2.106}, "volume_above_measured_percent": 0.5, "magnetic_order": "antiferromagnetic"}, {"method": "r²SCAN", "program": "our DFT code", "values": {"formation energy": -2.315, "cohesive energy": 5.89}, "volume_above_measured_percent": 0.1, "magnetic_order": "antiferromagnetic", "vCPU_hours": 32, "longest_run": "Our DFT code, r²SCAN single point with band energies (80 atoms, 40 k-points, bands at 73 k-points, spin-polarised): 7.0 min on 16 vCPUs (AMD EPYC)"}, {"method": "r²SCAN", "program": "VASP 6.6.1", "values": {"formation energy": -2.317, "cohesive energy": 5.87}, "volume_above_measured_percent": 0.0, "magnetic_order": "antiferromagnetic"}, {"method": "r²SCAN+D3", "program": "our DFT code", "caution": "Some of these results are doubtful; see the notes after them.", "values": {"formation energy": -2.353}, "volume_above_measured_percent": -0.8, "magnetic_order": "antiferromagnetic", "vCPU_hours": 33, "longest_run": "Our DFT code, r²SCAN+D3 single point with band energies (80 atoms, 48 k-points, bands at 27 k-points, spin-polarised): 5.8 min on 16 vCPUs (AMD EPYC)"}, {"method": "r²SCAN+D4", "program": "our DFT code", "values": {"formation energy": -2.363}, "volume_above_measured_percent": -1.3, "magnetic_order": "antiferromagnetic", "vCPU_hours": 33, "longest_run": "Our DFT code, r²SCAN+D4 single point (80 atoms, 48 k-points, spin-polarised): 5.5 min on 16 vCPUs (Intel Xeon)"}, {"method": "r²SCAN+rVV10", "program": "our DFT code", "values": {"formation energy": -2.354, "cohesive energy": 6.01}, "volume_above_measured_percent": -1.6, "magnetic_order": "antiferromagnetic", "vCPU_hours": 31, "longest_run": "Our DFT code, r²SCAN+rVV10 single point with band energies (80 atoms, 48 k-points, bands at 33 k-points, spin-polarised): 8.4 min on 16 vCPUs (Intel Xeon)"}], "functionals with a Hubbard U": [{"method": "PBE+U", "program": "our DFT code", "is_fitted_to_such_measurements": true, "notes": ["The reference energies of O₂, F₂, Cl₂ and each metal with a U, and most values of U, were fitted to measured formation enthalpies, which may have included this crystal's."], "values": {"formation energy": -2.491}, "volume_above_measured_percent": 6.2, "magnetic_order": "antiferromagnetic", "vCPU_hours": 22, "longest_run": "Our DFT code, PBE+U search for the lowest filling of the orbitals (80 atoms, 4 k-points, spin-polarised, light settings): 8.4 min on 4 vCPUs (Intel Xeon)"}, {"method": "r²SCAN+U", "program": "our DFT code", "is_fitted_to_such_measurements": true, "notes": ["The reference energies of O₂, F₂, Cl₂ and each metal with a U, and most values of U, were fitted to measured formation enthalpies, which may have included this crystal's."], "values": {"formation energy": -2.478}, "volume_above_measured_percent": 0.9, "magnetic_order": "antiferromagnetic", "vCPU_hours": 25, "longest_run": "Our DFT code, r²SCAN+U search for the lowest filling of the orbitals (80 atoms, 6 k-points, spin-polarised, light settings): 7.9 min on 16 vCPUs (AMD EPYC)"}], "hybrid functionals": [{"method": "B3LYP", "program": "our DFT code", "values": {"formation energy": -2.466}, "volume_above_measured_percent": 5.9, "magnetic_order": "antiferromagnetic", "vCPU_hours": 71, "longest_run": "Our DFT code, r²SCAN single point with band energies (80 atoms, 40 k-points, bands at 27 k-points, spin-polarised): 18 min on 16 vCPUs (Intel Xeon)"}, {"method": "HSE06", "program": "our DFT code", "values": {"formation energy": -2.391}, "volume_above_measured_percent": 2.1, "magnetic_order": "antiferromagnetic", "vCPU_hours": 69, "longest_run": "Our DFT code, HSE06 single point (80 atoms, 4 k-points, spin-polarised): 25 min on 32 vCPUs (Intel Xeon)"}, {"method": "HSE06+D3", "program": "our DFT code", "caution": "Some of these results are doubtful; see the notes after them.", "values": {"formation energy": -2.458}, "volume_above_measured_percent": -1.4, "magnetic_order": "antiferromagnetic", "vCPU_hours": 52, "longest_run": "Our DFT code, HSE06+D3 single point (80 atoms, 4 k-points, spin-polarised): 9.7 min on 32 vCPUs (AMD EPYC)"}, {"method": "HSEsol", "program": "our DFT code", "values": {"formation energy": -2.434}, "volume_above_measured_percent": -1.7, "magnetic_order": "antiferromagnetic", "vCPU_hours": 200, "longest_run": "Our DFT code, HSEsol relaxation (80 atoms, 4 k-points, spin-polarised, 8 steps): 2.7 h on 32 vCPUs (Intel Xeon)"}, {"method": "PBE0", "program": "our DFT code", "values": {"formation energy": -2.4}, "volume_above_measured_percent": 1.9, "magnetic_order": "antiferromagnetic", "vCPU_hours": 69, "longest_run": "Our DFT code, PBE0 single point (80 atoms, 4 k-points, spin-polarised): 26 min on 32 vCPUs (Intel Xeon)"}, {"method": "r²SCAN0", "program": "our DFT code", "values": {"formation energy": -2.623}, "volume_above_measured_percent": -1.0, "magnetic_order": "antiferromagnetic", "vCPU_hours": 59, "longest_run": "Our DFT code, r²SCAN0 single point (80 atoms, 4 k-points, spin-polarised): 18 min on 32 vCPUs (AMD EPYC)"}, {"method": "r²SCANh", "program": "our DFT code", "values": {"formation energy": -2.443}, "volume_above_measured_percent": -0.3, "magnetic_order": "antiferromagnetic", "vCPU_hours": 69, "longest_run": "Our DFT code, r²SCANh single point (80 atoms, 4 k-points, spin-polarised): 18 min on 32 vCPUs (Intel Xeon)"}]}, "without_a_value": [{"methods": ["AM05 in VASP", "BEEF-vdW in VASP", "vdW-DF2 in VASP", "optB86b-vdW in VASP", "optB88-vdW in VASP", "vdW-DF-cx in VASP", "vdW-DF3-opt2 in VASP", "rVV10 in VASP", "revTPSS in VASP"], "why": "It gave no result. It was stopped before it finished."}, {"methods": ["SCAN in VASP"], "why": "Our set-up doesn't run it."}, {"methods": ["OFR2 in VASP"], "why": "Our set-up doesn't run it."}], "notes_on_the_results": {"notes_on_several_methods": [{"methods": ["LDA", "PBEsol", "PBE+D3", "rev-vdW-DF2", "revPBE+D3"], "note": "Its relaxation moved far from the starting structure, so its bonding may differ from the real crystal's."}, {"methods": ["PBE+D3", "revPBE+D3", "r²SCAN+D3", "HSE06+D3"], "note": "D3's coefficients change steeply with this crystal's size, which may have given it a false cell, energy, modulus or magnetic order."}]}}